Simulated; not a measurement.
{"reaction": "Ru(EtCp)(dmpd) + H2 → Ru(dmpd)H + EtCpH", "what": "Exchange of EtCp in (2,4-dimethylpentadienyl)(ethylcyclopentadienyl)ruthenium (DER) with H2, in the gas", "ligands": {"EtCp": "ethylcyclopentadienyl", "dmpd": "2,4-dimethylpentadienyl"}, "about": "Each species is calculated as one uncharged molecule in vacuum, in its lowest form found, whatever its form in a real solid, liquid or vapour. Molecules are chosen to fill series, and some have never been made.", "series": ["Exchange of X in Ru(dmpd)X with H2, in the gas", "Exchange of EtCp in Ru(EtCp)(dmpd) with a co-reactant, in the gas"], "method": {"program": "The DFT code, in Gaussian basis sets, with all electrons and scalar relativity (X2C).", "structures": "Shapes, conformers and spins were searched with the learned potential OrbMol-v2. The lowest few of each spin were then relaxed in PBE0-D3(BJ), which also gave the harmonic vibrations. That used x2c-TZVPPall on C and H, and the energies' basis on other atoms.", "energies": "Single points on those structures, each with a search for lower electronic states, in x2c-TZVPPall (quadruple zeta from K on) with added diffuse functions, and with no counterpoise correction. Open shells are unrestricted, and so is a singlet where that lowers it. Each species has the spin that is lowest in ωB97M-V, which is the main method. ωB97M(2) is a double hybrid. Its second-order term can fail badly for a partly filled d shell, above all in the first row.", "CCSD(T)": "On restricted Hartree–Fock orbitals, in x2c-TZVPPall, plus MP2's change on going to x2c-QZVPPall with added diffuse functions. Hf to Hg instead have cc-pwCVTZ-PP and cc-pwCVQZ-PP, with core potentials. The valence is correlated, with any shells just under it, and the rest is frozen. It isn't extrapolated to a complete basis.", "thermal_terms": "An ideal gas at 1 bar, of rigid rotors with PBE0-D3(BJ)'s unscaled harmonic vibrations. The entropy of modes under about 100 cm⁻¹ is damped by Grimme's formula. Only one conformer counts, so entropies and free energies of floppy molecules are rough. All the methods share these terms, and the spin–orbit shift.", "charges_and_bond_orders": "Intrinsic charges and spin populations come from the DFT code's own form of intrinsic atomic orbitals, and bond orders are Wiberg–Mayer indices in similar orbitals.", "spin_orbit_coupling": "Its shift is that of self-consistent two-component PBE0, in a triple-zeta basis with spin–orbit core potentials on heavy atoms. A light degenerate radical has its first-order lowering instead, and a free F, Cl or Br atom has its hydride's shift plus that lowering (an atom's from the DFT code's built-in PBE atom)."}, "check_against_measurements": "This reaction counts as unchecked, as the check had too few cases like it. On 30 measured exchange enthalpies (nearly all the mean, per ligand, of replacing all of a centre's halides, methyls or hydrides with HF or water), ωB97M-V is off by a mean of 5 kJ/mol (11%), and passes the marks that were set beforehand.", "check_of_the_search": "Of 139 random reactions that were searched again, with 2.5 times the effort and other random starts, 0 of 263 species and 2 of 32 saddles came out over 4 kJ/mol lower. The largest fall in a barrier was 41 kJ/mol (13%). The reaction enthalpies moved by a mean of 0.1 kJ/mol (0.04%). That leaves out 1 whose repeat hadn't ended.", "doubts": ["Some of these results are doubtful; see the notes after them."], "products_less_reactants": {"enthalpy_at_298_K_kJ_per_mol": {"ωB97M-V": 300.2, "PBE0-D3(BJ)": 290.2, "r²SCAN-D4": 286.7, "ωB97M(2)": 335.3, "CCSD(T)": 315.7}, "agreement": "The 5 values agree on its sign. They span 49 kJ/mol, or 16% of ωB97M-V's.", "its_parts_kJ_per_mol": {"ωB97M-V electronic energy": 294.7, "spin–orbit shift": -0.4, "PBE0-D3(BJ) zero-point energy": 10.8, "heating to 298 K": -4.8}, "PBE0-D3(BJ)_entropy_at_298_K_J_per_mol_K": 86, "ωB97M-V_Gibbs_energy_at_1_bar_kJ_per_mol": {"298 K": 274, "500 K": 257, "700 K": 240}, "D3(BJ)_dispersion's_part_of_PBE0's_value_kJ_per_mol": 26.2}, "barrier": {"path": "One step, in the reactant's spin, in which one molecule of the co-reactant binds to the centre, and passes a hydrogen to the leaving ligand's donor atom. No other mechanism was searched, and one may be faster. Oxidative addition followed by reductive elimination, a common path on a centre with d electrons to spare, wasn't searched.", "search": "It's the lowest found in 32 tries with the learned potential OrbMol-v2, refined in PBE0-D3(BJ). Only the potential's own saddle, which lies close by, was followed downhill to both sides.", "check_against_measurements": "This kind of step is unchecked, as the check had no such case. A check on 9 measured activation energies (of β-hydride elimination from alkyls of B, Al and Ga, and of the decay of SiH4, Si2H6 and GeH4) missed its marks, as only 5 gave a saddle in PBE0. With ωB97M-V added for such saddles, 9 of the same cases give one, and ωB97M-V is off by a mean of 10 kJ/mol (6.3%), and most on Si2H6, whose saddle lies under its products. Its changes between like molecules are 83% off, and too few are clear for a verdict.", "notes": ["In enthalpy the saddle lies below the separate products, so parting those takes more than this barrier."], "from_the_separate_reactants_to_the_saddle_without_tunnelling": {"enthalpy_at_298_K_kJ_per_mol": {"ωB97M-V": 202.1, "PBE0-D3(BJ)": 181.2, "r²SCAN-D4": 171.2, "ωB97M(2)": 204.3, "CCSD(T)": 194.3}, "agreement": "The 5 values agree on its sign. They span 33 kJ/mol, or 16% of ωB97M-V's.", "its_parts_kJ_per_mol": {"ωB97M-V electronic energy": 202.1, "spin–orbit shift": -0.1, "PBE0-D3(BJ) zero-point energy": 6.1, "heating to 298 K": -6.1}, "PBE0-D3(BJ)_entropy_at_298_K_J_per_mol_K": -114, "ωB97M-V_Gibbs_energy_at_1_bar_kJ_per_mol": {"298 K": 236, "500 K": 261, "700 K": 286}, "D3(BJ)_dispersion's_part_of_PBE0's_value_kJ_per_mol": -4.7}, "saddle_in_PBE0-D3(BJ)": {"imaginary_wavenumber_cm⁻¹": 926, "breaking": [{"bond": "H–H", "length_Å": 1.338, "order": 0.2}, {"bond": "Ru–C", "length_Å": 2.415, "order": 0.2}], "forming": [{"bond": "C–H", "length_Å": 1.616, "order": 0.33}, {"bond": "Ru–H", "length_Å": 1.619, "order": 0.55}], "moving_hydrogen's_intrinsic_charge_e": 0.07, "centre's_intrinsic_charge_e": 0.63, "atoms_Å": "Ru 0.000 0.000 0.000; C -1.180 1.909 0.890; C -2.581 1.821 0.423; C -3.766 1.792 1.324; C -3.790 0.586 2.261; C -2.512 1.524 -0.893; C -1.117 1.523 -1.340; C -0.341 2.052 -0.276; H -0.900 2.270 1.873; H -3.802 2.708 1.925; H -4.669 1.794 0.708; H -2.913 0.572 2.912; H -3.795 -0.347 1.695; H -4.675 0.603 2.900; H -3.352 1.265 -1.524; H -0.831 1.567 -2.381; H 0.588 2.601 -0.327; C 0.751 -1.459 -1.365; C 1.719 -0.408 -1.301; C 2.076 0.355 -2.542; C 2.227 0.055 -0.068; C 1.735 -0.312 1.222; C 2.104 0.562 2.386; C 0.852 -1.410 1.393; H 0.245 -1.554 -2.321; H 0.932 -2.411 -0.889; H 1.225 0.394 -3.222; H 2.887 -0.156 -3.069; H 2.400 1.374 -2.327; H 2.866 0.932 -0.109; H 2.298 1.592 2.084; H 3.005 0.175 2.873; H 1.307 0.560 3.129; H 1.046 -2.365 0.928; H 0.395 -1.493 2.374; H -1.418 -0.758 0.189; H -1.288 0.301 0.997"}}, "rates": {"method": "Transition-state theory for this one path, with no tunnelling or recrossing, for a free precursor molecule in 100 Pa of the co-reactant. It's capped where the step or its reverse would outrun the collisions of hard spheres 5 Å across. Oxidative addition followed by reductive elimination, a common path on a centre with d electrons to spare, wasn't searched. It's the forward rate alone, in the high-pressure limit, so a small molecule at a reactor's pressure can be far slower, and a surface far faster. The rates aren't checked against measurements, and an error of 10 kJ/mol changes one 8-fold at 300 °C. The methods share their entropies, whose error can be tenfold too, and isn't in the spread.", "200 °C": {"log10_of_the_rate_per_s": {"ωB97M-V": -21.9, "PBE0-D3(BJ)": -20.8, "r²SCAN-D4": -20.4, "ωB97M(2)": -25.8, "CCSD(T)": -23.6}, "spread_across_methods_in_powers_of_ten": 5.4, "in_ωB97M-V": {"set_by": "the products' parting", "ΔH_kJ_per_mol": 296, "log10_of_the_prefactor_of_exp(−ΔH/RT)_per_s": 10.8}}, "300 °C": {"log10_of_the_rate_per_s": {"ωB97M-V": -16.2, "PBE0-D3(BJ)": -15.3, "r²SCAN-D4": -15.0, "ωB97M(2)": -19.4, "CCSD(T)": -17.6}, "spread_across_methods_in_powers_of_ten": 4.4, "in_ωB97M-V": {"set_by": "the products' parting", "ΔH_kJ_per_mol": 294, "log10_of_the_prefactor_of_exp(−ΔH/RT)_per_s": 10.6}}, "400 °C": {"log10_of_the_rate_per_s": {"ωB97M-V": -12.2, "PBE0-D3(BJ)": -11.4, "r²SCAN-D4": -11.2, "ωB97M(2)": -14.9, "CCSD(T)": -13.4}, "spread_across_methods_in_powers_of_ten": 3.8, "in_ωB97M-V": {"set_by": "the products' parting", "ΔH_kJ_per_mol": 293, "log10_of_the_prefactor_of_exp(−ΔH/RT)_per_s": 10.5}}}, "species": [{"species": "Ru(EtCp)(dmpd)", "name": "(2,4-dimethylpentadienyl)(ethylcyclopentadienyl)ruthenium (DER)", "formula": "C14H20Ru", "spin": "singlet", "spins_tried": ["singlet", "triplet", "quintet"], "starts_relaxed": {"by the learned potential": 50, "by DFT, until clearly higher": 10}, "in_PBE0-D3(BJ)": {"bonds_to_the_centre": [{"ligand": "EtCp", "count": 1, "binds": "by 5 of its 5 possible donor atoms", "distances_Å": {"Ru–C": [2.184, 2.194, 2.194, 2.196, 2.214]}, "sum_of_those_bonds'_orders": 1.52, "ligand's_intrinsic_charge_e": -0.28}, {"ligand": "dmpd", "count": 1, "binds": "by 5 of its 5 possible donor atoms", "distances_Å": {"Ru–C": [2.143, 2.145, 2.157, 2.158, 2.165]}, "sum_of_those_bonds'_orders": 2.08, "ligand's_intrinsic_charge_e": -0.38}], "angles_degrees": {"EtCp–Ru–dmpd": [174]}, "centre's_charge_e": {"intrinsic": 0.66, "Bader": 0.68}, "dipole_moment_D": 0.98, "highest_filled_level_eV": -5.67, "orbital_gap_eV": 5.46, "zero_point_energy_kJ_per_mol": 794.5, "entropy_at_298_K_J_per_mol_K": 512, "strongest_harmonic_infrared_bands_[cm⁻¹,km/mol]": [[820, 31], [3029, 32], [3039, 72], [3126, 64], [3135, 68]], "atoms_Å": "Ru 0.000 0.000 0.000; C -0.755 1.883 0.842; C -1.859 0.993 0.677; C -2.767 0.521 1.766; C -3.389 -0.841 1.517; C -1.957 0.697 -0.707; C -0.925 1.401 -1.398; C -0.184 2.142 -0.436; H -0.428 2.300 1.782; H -2.206 0.508 2.704; H -3.559 1.267 1.899; H -2.611 -1.591 1.367; H -4.023 -0.834 0.629; H -4.010 -1.144 2.361; H -2.685 0.043 -1.160; H -0.755 1.388 -2.463; H 0.648 2.797 -0.640; C 0.215 -1.853 -1.083; C 1.432 -1.118 -1.140; C 2.002 -0.680 -2.457; C 2.065 -0.649 0.047; C 1.511 -0.682 1.359; C 2.156 0.170 2.414; C 0.302 -1.384 1.628; H -0.303 -1.953 -2.033; H 0.102 -2.718 -0.447; H 1.209 -0.567 -3.197; H 2.696 -1.436 -2.837; H 2.540 0.266 -2.378; H 2.931 -0.011 -0.092; H 2.676 1.029 1.987; H 2.882 -0.421 2.982; H 1.409 0.532 3.120; H 0.166 -2.413 1.333; H -0.154 -1.153 2.588"}}, {"species": "H2", "name": "hydrogen", "formula": "H2", "smiles": "[H][H]", "spin": "singlet"}, {"species": "Ru(dmpd)H", "name": "(2,4-dimethylpentadienyl)hydridoruthenium", "formula": "C7H12Ru", "spin": "singlet", "spins_tried": ["singlet", "triplet", "quintet"], "starts_relaxed": {"by the learned potential": 38, "by DFT, until clearly higher": 5}, "in_PBE0-D3(BJ)": {"bonds_to_the_centre": [{"ligand": "dmpd", "count": 1, "binds": "by 5 of its 5 possible donor atoms", "distances_Å": {"Ru–C": [2.043, 2.043, 2.119, 2.119, 2.232]}, "sum_of_those_bonds'_orders": 2.68, "ligand's_intrinsic_charge_e": -0.21}, {"ligand": "H", "count": 1, "distances_Å": {"Ru–H": 1.644}, "bond_order": 0.71, "relaxed_force_constant_N_per_m": 206, "ligand's_intrinsic_charge_e": -0.29}], "angles_degrees": {"H–Ru–dmpd": [137]}, "centre's_charge_e": {"intrinsic": 0.51, "Bader": 0.6}, "dipole_moment_D": 2.84, "highest_filled_level_eV": -5.65, "orbital_gap_eV": 4.05, "zero_point_energy_kJ_per_mol": 439.4, "entropy_at_298_K_J_per_mol_K": 390, "strongest_harmonic_infrared_bands_[cm⁻¹,km/mol]": [[1916, 354], [3040, 42], [3106, 53], [3131, 32], [3187, 20]], "atoms_Å": "Ru 0.000 0.000 0.000; C -0.880 0.711 -1.702; C -1.362 1.507 -0.602; C -2.830 1.529 -0.289; C -0.478 2.161 0.292; C 0.907 1.876 0.382; C 1.627 2.254 1.644; C 1.594 1.113 -0.629; H -1.631 0.071 -2.160; H -0.174 1.103 -2.425; H -3.029 1.796 0.750; H -3.339 2.252 -0.934; H -3.280 0.554 -0.490; H -0.928 2.666 1.140; H 2.322 1.465 1.940; H 2.225 3.155 1.477; H 0.943 2.444 2.472; H 2.578 0.754 -0.333; H 1.550 1.384 -1.678; H 0.502 -1.439 -0.616"}}, {"species": "EtCpH", "name": "1-ethylcyclopentadiene", "formula": "C7H10", "smiles": "CCC1=CC=CC1", "spin": "singlet"}], "notes_on_the_results": {"doubts": ["The reaction energy by ωB97M(2) lies 35 kJ/mol outside the range of ωB97M-V, PBE0-D3(BJ) and r²SCAN-D4. Either side may be wrong, as where one determinant describes a species badly."]}, "run_times": ["search over shapes, conformers and spins, with the learned potential OrbMol-v2, 4 runs (2 to 35 atoms): 10 to 412 s each on 4 vCPUs (AMD EPYC).", "PBE0-D3(BJ) relaxations and vibrations, in the DFT code (35 atoms): 1,211 s on 16 vCPUs (AMD EPYC).", "single points in four functionals, with PBE0's charges and bond orders, in the DFT code, 2 runs (35 to 37 atoms): 325 to 513 s each on 16 vCPUs (AMD EPYC).", "PBE0-D3(BJ) relaxations and vibrations, in the DFT code (2 atoms): 3 s on 4 vCPUs (AMD EPYC).", "single points in four functionals, with PBE0's charges and bond orders, in the DFT code (2 atoms): 10 s on 4 vCPUs (AMD EPYC).", "PBE0-D3(BJ) relaxations and vibrations, in the DFT code, 2 runs (17 to 20 atoms): 26 to 572 s each on 8 vCPUs (AMD EPYC).", "single points in four functionals, with PBE0's charges and bond orders, in the DFT code, 2 runs (17 to 20 atoms): 40 to 525 s each on 8 vCPUs (AMD EPYC).", "PBE0 single points without and with spin–orbit coupling, in the DFT code, 2 runs (35 to 37 atoms): 20 to 23 s each on 16 vCPUs (AMD EPYC).", "CCSD(T) in a triple-zeta basis, and MP2 in a quadruple-zeta one, in the DFT code, 2 runs (35 to 37 atoms): 172 to 200 s each on one H200.", "PBE0 single points without and with spin–orbit coupling, in the DFT code, 2 runs (2 to 17 atoms): 3 to 6 s each on 4 vCPUs (AMD EPYC).", "CCSD(T) in a triple-zeta basis, and MP2 in a quadruple-zeta one, in the DFT code (2 atoms): 3 s on 4 vCPUs (AMD EPYC).", "PBE0 single points without and with spin–orbit coupling, in the DFT code (20 atoms): 32 s on 8 vCPUs (AMD EPYC).", "CCSD(T) in a triple-zeta basis, and MP2 in a quadruple-zeta one, in the DFT code (20 atoms): 305 s on 32 vCPUs (AMD EPYC).", "CCSD(T) in a triple-zeta basis, and MP2 in a quadruple-zeta one, in the DFT code (17 atoms): 94 s on 16 vCPUs (AMD EPYC).", "search for the saddle point, with the learned potential OrbMol-v2 (37 atoms): 1,389 s on 4 vCPUs (AMD EPYC).", "PBE0-D3(BJ) saddle search and vibrations, in the DFT code (37 atoms): 288 s on 16 vCPUs (AMD EPYC)."]}